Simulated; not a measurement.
{"property": "hyperfine couplings of a paramagnetic defect, as ESR and ENDOR would see them", "host": "α-Al₂O₃", "formula": "Al2O3", "defect": "C on a site of Al next to a vacancy of Al", "symbol": "C_Al–v_Al", "charge": 0, "spin_S": "1", "method": "Every coupling is calculated by DFT, and not measured, in the plane-wave PAW program VASP 6.6.1 (a patched build), with the tensors as in Szász, Hornos, Marsman and Gali (Phys. Rev. B 88, 075202). Each is under its method's name: the screened hybrid HSE06; DD-PBE0, an unscreened hybrid with a share of 1/ε∞ = 0.322 of exact exchange (with ε∞ from r²SCAN in our DFT code); the meta-GGA r²SCAN; or the GGA PBEsol. With less exact exchange a trapped carrier tends to spread further. The cell has 190 sites, on r²SCAN's lattice from our DFT code, with the Γ point alone, a cutoff of 400 eV and the PAW files Al_GW, C and O. The starting structure and the spin came from an earlier search over sites, shapes and spins, in r²SCAN and HSE06 in our DFT code. HSE06 relaxed it at that spin, aiming at forces under 0.05 eV/Å. Each method was then made self-consistent at that one structure and spin, from HSE06's orbitals. The contact term includes VASP's perturbative term for the core's polarisation at C and O, which VASP finds with a GGA's potential in every method. It leaves out the frozen core's polarisation at Al. No zero-field splitting is given, since this method can't give one for spins on heavier atoms or on separate anions. The calculation is scalar-relativistic, with no spin–orbit coupling, and so has no g shift and no orbital term. It has no vibrations either. Nuclear spins, moments and abundances are from EasySpin's table, after Stone (IAEA INDC(NDS)-0658 and 0650).", "lab_check": "For nuclei other than transition-metal guests' own, the method passed its check against 73 measured couplings of 45 centres: HSE06's median error in a coupling's size was 7%, with 65 within 30%. DD-PBE0's was 7%, r²SCAN's 10% and PBEsol's 19%. HSE06's median error in 16 measured quadrupole couplings' sizes was 8%, and 58 of 71 centres had the point group of their source's model. Signs weren't checked, and many of the measured values were read from abstracts or from others' tables. Another 8 measured centres have no finished calculation.", "known_error": "In tests in HSE06 on a few centres, the largest coupling of the atom with the most spin changed by up to 7% in a cell twice as large (5 centres, in SiC, AlN, Si₃N₄ and HfO₂), by up to 3% with a higher cutoff and finer grids (9 centres), and by under 1% when relaxed further (10). In the first two of those tests, weaker couplings changed by up to 11% and 6%. All of those were at the Γ point. For five more centres in smaller cells of InGaZnO₄, In₂O₃ and ZnO, three of them at a mean-value point, the higher cutoff and finer grids changed none by over 4%. In narrower gaps the spin reaches further, and the errors are larger: for Se⁺ in Si, in PBEsol, 512 sites on a mesh changed the nearest Si's coupling by about 20%, and a weaker one by over a factor of two. Each PAW file was tested on a few small radicals or free ions, against all-electron X2C in PySCF in the same functional, with the coupling's operator by our own code. Each isotope below has VASP's error in a for the worst test with s-like spin, and for the worst with pure p or d spin, whose a comes from polarisation alone, where there was such a test. Those errors are percentages of the all-electron HSE06 value, and a positive one lies on the side away from zero. With p or d spin, much of r²SCAN's and PBEsol's difference from HSE06 in a is this error in the core's treatment, so b and the atoms' spins compare the functionals more fairly. The field gradients weren't tested in that way. Quadrupole couplings of B, Zn, Ga, Ge and In may be somewhat off. Searching 61 defects again, with three times the random moves, found a lower state at 7 of their 183 stable charges (4%).", "definitions": "Couplings are for H = S·A·I, with the state's whole spin S, and include the sign of the isotope's magnetic moment. The isotropic part a is the contact term. The axial part b is half of the dipolar principal value of largest size, so an axial tensor has a + 2b along its axis and a − b across it. At g = 2, 28.0 MHz splits a line by 1 mT. Vzz is the electric field gradient's principal value of largest size, and η is |Vxx − Vyy|/|Vzz|. In the methods other than HSE06, b and Vzz are from the principal values whose axes lie nearest to HSE06's. An atom's spin is the net spin, in electrons, of all the space that is nearer to it than to any other atom, so a vacancy's is shared among its neighbours. The parts by angular momentum are those within its PAW sphere, which misses much of a diffuse orbital and can take in some of a neighbour's. Places are in Å from the defect's middle. They and the axes are in the Cartesian frame of the primitive cell below. A small v is a vacancy.", "notes": ["Another state, with Sz = 0, was relaxed too, and in HSE06 lies 0.01 eV above this one, which is too close to tell which is the ground state. That one has opposed spins, and so is a mixture of spin states, whose own energies usually lie further apart.", "The quadrupole coupling of Al may be somewhat too small, through its PAW file."], "structure_in_HSE06": {"in_words": "One Al lies between the sites, with 6 O at 1.89 to 1.95 Å. One C lies between the sites, with 3 O at 1.28 to 1.29 Å. A 6-fold site of Al is empty, 1.86 Å from the Al and 5.20 Å from the C. A 6-fold site of Al is empty, 4.64 Å from the Al and 1.30 Å from the C. A 6-fold site of Al is empty, 1.99 Å from the Al and 1.35 Å from the C. Those two atoms are 3.34 Å apart. A host's atom between the sites, with an empty site beside it, has sometimes just swung aside, with its bonds whole.", "atoms_as_element_x_y_z_spin": ["Al 0.00 0.00 1.62 0.00", "C 0.00 0.00 -1.72 0.00", "O 0.64 -1.11 -1.69 0.00", "O 0.63 1.12 -1.70 0.00", "O -1.29 0.00 -1.72 0.00", "O -1.64 0.10 2.56 0.01", "O 0.93 1.37 2.54 0.00", "O 0.72 -1.50 2.55 0.01", "O -0.73 1.48 0.61 0.00", "O -0.92 -1.37 0.60 0.00", "O 1.65 -0.12 0.61 0.00", "O 1.79 0.15 -3.90 0.02", "O -0.78 -1.62 -3.91 0.01", "O -1.03 1.56 -3.91 0.78", "O -0.77 1.29 4.93 0.02", "O 1.52 -0.02 4.93 0.01", "O -0.77 -1.41 4.96 0.79", "Al 0.05 0.05 6.04 -0.01"]}, "spin_on_all_atoms_by_element": {"HSE06": {"Al": -0.03, "C": 0.0, "O": 2.03}, "DD-PBE0": {"Al": -0.04, "C": 0.0, "O": 2.04}, "r²SCAN": {"Al": -0.03, "C": 0.0, "O": 2.03}, "PBEsol": {"Al": -0.01, "C": 0.0, "O": 2.01}}, "isotopes": {"¹³C": {"I": "1/2", "γ/2π_MHz/T": 10.708, "natural_abundance_percent": 1.07, "tests_on_radicals": {"with s-like spin": {"all_electron_a_in_HSE06_MHz": 288, "VASP's_error_percent": {"HSE06": 1, "r²SCAN": 9, "PBEsol": 5}}, "with pure p spin": {"all_electron_a_in_HSE06_MHz": 83.2, "VASP's_error_percent": {"HSE06": 5, "r²SCAN": 40, "PBEsol": 19}}, "VASP's_error_in_b_in_HSE06_percent": 3}}, "²⁷Al": {"I": "5/2", "γ/2π_MHz/T": 11.103, "Q_barn": 0.1466, "natural_abundance_percent": 100.0, "tests_on_radicals": {"with s-like spin": {"all_electron_a_in_HSE06_MHz": 640, "VASP's_error_percent": {"HSE06": -1, "r²SCAN": -5, "PBEsol": 0}}, "with pure p spin": {"all_electron_a_in_HSE06_MHz": -118, "VASP's_error_percent": {"HSE06": 4, "r²SCAN": 11, "PBEsol": -4}}, "VASP's_error_in_b_in_HSE06_percent": 0}}, "¹⁷O": {"I": "5/2", "γ/2π_MHz/T": -5.774, "Q_barn": -0.0256, "natural_abundance_percent": 0.038, "tests_on_radicals": {"with s-like spin": {"all_electron_a_in_HSE06_MHz": -275, "VASP's_error_percent": {"HSE06": 3, "r²SCAN": 15, "PBEsol": 6}}, "with pure p spin": {"all_electron_a_in_HSE06_MHz": -58.8, "VASP's_error_percent": {"HSE06": 5, "r²SCAN": 69, "PBEsol": 19}}, "VASP's_error_in_b_in_HSE06_percent": 2}}}, "about_the_shells": "No symmetry was imposed on the runs. The approximate point group has those of the crystal's operations that keep the nearby atoms within 0.07 Å (0.2 Å in a flexible network, if its bonds match), and the main spins and their couplings within 15%, in HSE06 or on a mesh if one was run. Spins and tensors are averaged over it, since the supercell and its k-point often have less symmetry than the defect. Where they split like nuclei by more than that, the group found is too low. A shell is the nuclei of one element that lie about as far from the defect's middle and whose principal values match within about 5% of the largest, by symmetry or by chance. Its values are their mean, and its place, neighbours and axis are those of one of them. Only the defect's own atoms, those with the most spin and the most strongly coupled are given, and none that lies nearly as close to the defect's image in the next cell. The values are for one frozen structure, whose spin can be gathered on fewer atoms than ESR finds. A real centre that hops or tunnels between like distortions shows their average, and one on another of the host's sites may differ.", "approximate_point_group": "C1", "shells": [{"nucleus": "¹³C", "count": 1, "role": "the defect's own", "place_Å": "0.00 0.00 -1.72", "from_the_nearest_atom_with_the_most_spin_Å": 6.87, "neighbours": "3 O at 1.28 to 1.29 Å", "spin_on_each_atom": {"HSE06": 0.0, "DD-PBE0": 0.0, "r²SCAN": -0.001, "PBEsol": 0.0}, "isotropic_a_MHz": {"HSE06": 0.0, "DD-PBE0": 0.01, "r²SCAN": -0.02, "PBEsol": -0.07}, "core's_part_of_a_in_HSE06_MHz": 0.0, "axial_b_MHz": {"HSE06": 0.36, "DD-PBE0": 0.38, "r²SCAN": 0.31, "PBEsol": 0.24}, "principal_values_in_HSE06_MHz": [0.73, -0.39, -0.33], "axis_of_b_in_HSE06": "0.31 -0.46 0.83"}, {"nucleus": "²⁷Al", "count": 1, "role": "the defect's own", "place_Å": "0.00 0.00 1.62", "from_the_nearest_atom_with_the_most_spin_Å": 3.71, "neighbours": "6 O at 1.89 to 1.95 Å", "spin_on_each_atom": {"HSE06": 0.0, "DD-PBE0": 0.0, "r²SCAN": 0.0, "PBEsol": 0.0}, "isotropic_a_MHz": {"HSE06": -0.16, "DD-PBE0": -0.15, "r²SCAN": -0.24, "PBEsol": -0.27}, "axial_b_MHz": {"HSE06": 0.22, "DD-PBE0": 0.23, "r²SCAN": 0.2, "PBEsol": 0.18}, "principal_values_in_HSE06_MHz": [-0.39, -0.38, 0.28], "axis_of_b_in_HSE06": "-0.15 -0.32 0.93", "quadrupole_coupling_eQVzz/h_MHz": {"HSE06": 3.74, "DD-PBE0": 3.77, "r²SCAN": 3.48, "PBEsol": 3.64}, "η_in_HSE06": 0.16}, {"nucleus": "¹⁷O", "count": 1, "role": "the one with the most spin in HSE06", "place_Å": "-0.77 -1.41 4.96", "neighbours": "3 Al at 1.87 to 1.99 Å", "spin_on_each_atom": {"HSE06": 0.787, "DD-PBE0": 0.829, "r²SCAN": 0.686, "PBEsol": 0.545}, "spin_in_its_sphere_in_HSE06": {"s": 0.012, "p": 0.644}, "isotropic_a_MHz": {"HSE06": -26.3, "DD-PBE0": -29.7, "r²SCAN": -44.7, "PBEsol": -12.1}, "core's_part_of_a_in_HSE06_MHz": 51.3, "axial_b_MHz": {"HSE06": -61.1, "DD-PBE0": -64.0, "r²SCAN": -53.8, "PBEsol": -41.7}, "principal_values_in_HSE06_MHz": [-148, 34.8, 34.7], "axis_of_b_in_HSE06": "0.06 -0.62 0.78", "quadrupole_coupling_eQVzz/h_MHz": {"HSE06": -12.7, "DD-PBE0": -13.6, "r²SCAN": -10.7, "PBEsol": -7.38}, "η_in_HSE06": 0.22}, {"nucleus": "¹⁷O", "count": 1, "place_Å": "-1.03 1.56 -3.91", "from_the_nearest_atom_with_the_most_spin_Å": 9.36, "neighbours": "3 Al at 1.87 to 1.94 Å", "spin_on_each_atom": {"HSE06": 0.784, "DD-PBE0": 0.824, "r²SCAN": 0.676, "PBEsol": 0.544}, "spin_in_its_sphere_in_HSE06": {"s": 0.012, "p": 0.643}, "isotropic_a_MHz": {"HSE06": -25.6, "DD-PBE0": -28.9, "r²SCAN": -43.8, "PBEsol": -12.3}, "core's_part_of_a_in_HSE06_MHz": 51.1, "axial_b_MHz": {"HSE06": -60.9, "DD-PBE0": -63.7, "r²SCAN": -53.2, "PBEsol": -41.7}, "principal_values_in_HSE06_MHz": [-148, 35.5, 35.1], "axis_of_b_in_HSE06": "-0.59 0.81 0.03", "quadrupole_coupling_eQVzz/h_MHz": {"HSE06": -13.1, "DD-PBE0": -13.9, "r²SCAN": -10.8, "PBEsol": -7.72}, "η_in_HSE06": 0.19}, {"nucleus": "¹⁷O", "count": 1, "place_Å": "-3.07 2.65 -3.85", "from_the_nearest_atom_with_the_most_spin_Å": 9.98, "neighbours": "4 Al at 1.86 to 2.04 Å", "spin_on_each_atom": {"HSE06": 0.126, "DD-PBE0": 0.114, "r²SCAN": 0.129, "PBEsol": 0.126}, "spin_in_its_sphere_in_HSE06": {"s": 0.004, "p": 0.111}, "isotropic_a_MHz": {"HSE06": -13.7, "DD-PBE0": -14.9, "r²SCAN": -14.8, "PBEsol": -8.07}, "core's_part_of_a_in_HSE06_MHz": 9.08, "axial_b_MHz": {"HSE06": -11.1, "DD-PBE0": -10.2, "r²SCAN": -11.2, "PBEsol": -10.4}, "principal_values_in_HSE06_MHz": [-35.9, -2.61, -2.59], "axis_of_b_in_HSE06": "0.89 -0.43 -0.17", "quadrupole_coupling_eQVzz/h_MHz": {"HSE06": 3.16, "DD-PBE0": 3.07, "r²SCAN": 3.02, "PBEsol": 2.89}, "η_in_HSE06": 0.59}, {"nucleus": "¹⁷O", "count": 1, "place_Å": "-1.65 -2.65 6.89", "from_the_nearest_atom_with_the_most_spin_Å": 2.45, "neighbours": "4 Al at 1.85 to 2.07 Å", "spin_on_each_atom": {"HSE06": 0.129, "DD-PBE0": 0.109, "r²SCAN": 0.148, "PBEsol": 0.153}, "spin_in_its_sphere_in_HSE06": {"s": 0.003, "p": 0.114}, "isotropic_a_MHz": {"HSE06": -9.82, "DD-PBE0": -10.5, "r²SCAN": -12.2, "PBEsol": -5.19}, "core's_part_of_a_in_HSE06_MHz": 9.38, "axial_b_MHz": {"HSE06": -11.3, "DD-PBE0": -9.79, "r²SCAN": -12.6, "PBEsol": -12.2}, "principal_values_in_HSE06_MHz": [-32.4, 1.55, 1.39], "axis_of_b_in_HSE06": "-0.43 -0.43 0.79", "quadrupole_coupling_eQVzz/h_MHz": {"HSE06": 0.78, "DD-PBE0": 0.82, "r²SCAN": 0.74, "PBEsol": 0.6}, "η_in_HSE06": 0.97}, {"nucleus": "²⁷Al", "count": 1, "place_Å": "-2.48 -1.38 5.71", "from_the_nearest_atom_with_the_most_spin_Å": 1.87, "neighbours": "6 O at 1.84 to 1.98 Å", "spin_on_each_atom": {"HSE06": -0.008, "DD-PBE0": -0.008, "r²SCAN": -0.007, "PBEsol": -0.004}, "spin_in_its_sphere_in_HSE06": {"s": -0.003, "p": -0.005, "d": -0.001}, "isotropic_a_MHz": {"HSE06": -13.1, "DD-PBE0": -13.4, "r²SCAN": -11.7, "PBEsol": -9.3}, "axial_b_MHz": {"HSE06": 0.57, "DD-PBE0": 0.6, "r²SCAN": 0.44, "PBEsol": 0.37}, "principal_values_in_HSE06_MHz": [-14.0, -13.4, -12.0], "axis_of_b_in_HSE06": "0.88 0.10 -0.46", "quadrupole_coupling_eQVzz/h_MHz": {"HSE06": -2.83, "DD-PBE0": -2.99, "r²SCAN": -2.51, "PBEsol": -2.56}, "η_in_HSE06": 0.46}, {"nucleus": "²⁷Al", "count": 1, "place_Å": "-2.38 1.38 -5.29", "from_the_nearest_atom_with_the_most_spin_Å": 10.75, "neighbours": "6 O at 1.81 to 2.05 Å", "spin_on_each_atom": {"HSE06": -0.007, "DD-PBE0": -0.007, "r²SCAN": -0.006, "PBEsol": -0.004}, "spin_in_its_sphere_in_HSE06": {"s": -0.002, "p": -0.004, "d": -0.001}, "isotropic_a_MHz": {"HSE06": -10.7, "DD-PBE0": -11.0, "r²SCAN": -9.2, "PBEsol": -7.79}, "axial_b_MHz": {"HSE06": 0.46, "DD-PBE0": 0.51, "r²SCAN": 0.32, "PBEsol": 0.2}, "principal_values_in_HSE06_MHz": [-11.3, -11.1, -9.8], "axis_of_b_in_HSE06": "0.80 -0.02 0.60", "quadrupole_coupling_eQVzz/h_MHz": {"HSE06": 5.63, "DD-PBE0": 5.67, "r²SCAN": 5.44, "PBEsol": 5.6}, "η_in_HSE06": 0.06}], "agreement_between_methods": {"about": "Each is against HSE06. The overlap is 1 − Σ|s − s′|/Σ(|s| + |s′|) over all atoms, and is 1 where their spins are the same. The counts and the mean are over the shells above that have a principal value of 5 MHz or more in HSE06, and the mean is of the changes' sizes, in the principal value whose axis lies nearest to that of HSE06's largest.", "DD-PBE0": {"overlap_of_the_atoms'_spins": 0.96, "shells_with_the_same_sign_of_a": "6 of 6", "same_strongest_shell": true, "mean_change_in_the_largest_principal_value_percent": 4}, "r²SCAN": {"overlap_of_the_atoms'_spins": 0.9, "shells_with_the_same_sign_of_a": "6 of 6", "same_strongest_shell": true, "mean_change_in_the_largest_principal_value_percent": 8}, "PBEsol": {"overlap_of_the_atoms'_spins": 0.77, "shells_with_the_same_sign_of_a": "6 of 6", "same_strongest_shell": false, "mean_change_in_the_largest_principal_value_percent": 26}}, "host_crystal": {"space_group": "R-3c", "primitive_cell_Å": ["-4.7596 0.0000 0.0000", "2.3798 -4.1219 0.0000", "-2.3798 1.3740 4.3321"], "supercell_matrix": [[-2, -3, -1], [0, 2, -1], [3, 0, -1]], "nearest_image_Å": 12.7}, "run_times": ["a rough start in PBEsol or PBEsol+U, an HSE06 relaxation, and the couplings in HSE06 and then in the three other methods, in VASP (189 atoms): 3,440 s on 16 vCPUs (Intel Xeon).", "a rough start in PBEsol or PBEsol+U and an HSE06 relaxation of the other state, in VASP (189 atoms): 4,147 s on 16 vCPUs (AMD EPYC)."]}